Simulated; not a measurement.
{"formula": "TlPbI2Cl", "space_group": "Cmcm", "property": "refractive index and optical absorption", "method": {"name": "r²SCAN with spin–orbit coupling, by independent particles, with the shift that would give HSE06's gap without the coupling, and without excitons, local fields or phonons", "program": "dft", "known_error": "In our tests it missed 15 measured gaps of compounds of Tl, Pb or Bi by 0.4 eV on average, mostly too low, and eight refractive indices were 4% too high."}, "notes": ["Each transition is smeared by 0.1 eV, which limits how well an onset is placed.", "If this is a halide perovskite, its gap with the coupling is far too narrow: in our tests by 0.5 eV with germanium, and in static cubic cells by 1.1 to 2.1 with tin and 1.5 with lead.", "The remaining notes are on the crystal's structure and ground state.", "Without spin–orbit coupling, the gap in r²SCAN+rVV10 of a halide of Tl or Pb is typically about 10% too narrow.", "With spin–orbit coupling a gap in r²SCAN+rVV10 is usually too narrow, so it needn't be nearer the real one than the gap without."], "values": {"refractive_index_at_long_wavelengths": 2.47, "electronic_permittivity": 6.11, "refractive_index_at_589_nm": 2.77, "refractive_index_at_589_nm_by_polarisation": {"along a": 2.95, "along b": 2.83, "along c": 2.52}, "birefringence_at_long_wavelengths": 0.249, "birefringence_at_589_nm": 0.426, "abbe_number": null, "onset_of_direct_absorption_at_1_per_μm_eV": 2.42, "onset_above_band_gap_eV": 0.15, "onset_of_direct_absorption_at_10_per_μm_eV": 2.87, "direct_absorption_at_589_nm_per_μm": 0, "efficiency_of_an_ideal_solar_cell_0.5_μm_thick_by_direct_absorption_percent": 14.1}, "structure": {"cell": {"a": 4.591, "b": 14.949, "c": 10.789}, "sites": [["Tl", "4c", 0, 0.2779, 0.25], ["Pb", "4a", 0, 0, 0], ["I", "8f", 0, 0.3561, 0.5609], ["Cl", "4c", 0, 0.9268, 0.25]], "relaxed_in": "r²SCAN+rVV10", "starting_structure": "a calculated one from the Alexandria database"}, "ground_state": {"method": "r²SCAN+rVV10", "program": "dft", "energy_above_hull_meV_per_atom": 16, "magnetic_order": "none"}, "notes_on_the_results": {"notes": ["Every transition is moved up by 0.35 eV, which without the coupling would make the least direct gap 3.21 eV, as in HSE06. The coupling narrows r²SCAN's least direct gap by 0.95 eV, to 1.92 eV, which the shift makes 2.27 eV. The band gap is taken as 2.27 eV too, since the change in r²SCAN's would leave the one in HSE06 at 2.28 eV, above that direct gap.", "Some polarisation reaches 1 per μm at 2.30 eV, and at 2.62 eV all of them do, a spread of 0.33 eV. By axis, it is first reached at 2.49 eV along a, 2.30 eV along b and 2.62 eV along c.", "Up to 9 eV, the mean ε₂, smoothed by 0.1 eV, has peaks of 7.1 at 3.6 eV and 8.6 at 4.8 eV.", "The mean index rises by 0.3786 from 656 to 486 nm, for an Abbe number of 4.7, which doesn't count, since the crystal absorbs at or near those wavelengths.", "Sunlight (AM1.5G) offers 9.5 mA/cm² above the band gap of 2.27 eV, of which a film 500 nm thick on a mirror, with no reflection at its front, absorbs 7.8. With only the radiative loss of a perfect absorber with that gap, a film's efficiency would be 14.1%.", "Without the coupling, by the same functional and shift, absorption would reach 1 per μm at 3.28 eV, which is 0.17 eV above its band gap of 3.11 eV; the spread between polarisations would be 0.24 eV; the index at 589 nm would be 2.55; the Abbe number would be 10.3; a film's efficiency would be 2.3%."]}, "run_times": {"this_property": ["r²SCAN single point, 2 runs (10 atoms): 14 s (45 k-points) and 22 s (120 k-points) on 4 vCPUs (Intel Xeon).", "r²SCAN single point with band energies, 2 runs (10 atoms, 45 k-points): 14 s (bands at 9 k-points) and 20 s (bands at 50 k-points) on 4 vCPUs (Intel Xeon).", "HSE06 single point with band energies (10 atoms, 45 k-points, bands at 8 k-points): 36 s on 16 vCPUs (Intel Xeon).", "r²SCAN+SOC single point with band energies (10 atoms, 45 k-points, with a search for the band edges over many further k-points): 30 s on 16 vCPUs (Intel Xeon).", "r²SCAN+SOC single point with independent-particle optics (10 atoms, 81 k-points, 2,187-point k-mesh for the optics, 262 bands): 13 min on 16 vCPUs (Intel Xeon).", "r²SCAN single point with independent-particle optics (10 atoms, 81 k-points, 2,187-point k-mesh for the optics, 131 bands): 91 s on 16 vCPUs (Intel Xeon).", "r²SCAN single point with independent-particle optics (10 atoms, 48 k-points, 131 bands, k·p interpolation between the k-points): 44 s on 4 vCPUs (Intel Xeon).", "Together these used 4.2 vCPU-hours."]}}